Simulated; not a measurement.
{"formula": "InIrO4", "space_group": "I4_1md", "property": "optical response and colour of a metal", "method": {"name": "r²SCAN", "program": "dft", "known_error": "In our tests on 21 metals, its reflectance near 633 nm missed the measured one by 4 percentage points in the median, but by 19 to 28 in copper, TiN and AuAl₂, and in an earlier test by 38 in VN."}, "notes": ["The spectrum is that of independent particles, without local fields or spin–orbit coupling. The free electrons' damping isn't calculated, but taken as 0.1 eV. The transitions between bands are smeared by 0.1 eV, and their lifetimes, which would smooth peaks and dips, are left out.", "A reflectance is a flat surface's at normal incidence, and the colour is that of its mirror reflection in daylight. They and ε are means over polarisations. The film is free-standing and has that mean ε, and the sunlight is AM1.5G. The sphere is far smaller than the wavelength, and a value for a range is a mean over photon energy. The dip is the lowest clear local minimum from 390 to 750 nm, and its place is only rough.", "These are the figures of the magnetic order that is given, and can change much with that order. The plasma energy and colour can be far off if the moments are false.", "The remaining notes are on the crystal's structure and ground state.", "Without a U, r²SCAN can turn an insulating oxide or halide with moments into a metal.", "The magnetic orders were compared without spin–orbit coupling, which is strong on Ir, and can change which is lowest.", "r²SCAN can give a metal moments that are too large, or that the real one lacks, and can choose the wrong order."], "caution": "Some of these results are doubtful; see the notes after them.", "values": {"unscreened_plasma_energy_of_free_electrons_eV": null, "polarisation_of_plasmon_and_onset": "none, as they are those of the mean ε", "lowest_plasmon_eV": null, "interband_onset_eV": null, "reflectance_percent": {"450 nm": 22, "550 nm": 28, "633 nm": 20, "650 nm": 18}, "permittivity_at_633_nm": {"ε1": 6.5, "ε2": 2.9}, "dip_in_reflectance": {"wavelength_nm": 680, "reflectance_percent": 14}, "interband_ε2": {"0.5 eV": 12, "0.75 eV": 13, "1 eV": 10, "1.25 eV": 13, "1.5 eV": 7.1, "2 eV": 3.4, "3 eV": 3.3, "5 eV": 4.1}, "colour_CIELAB": {"L*": 59, "a*": -12, "b*": 7, "C*": 14}, "sunlight_absorbed_by_an_opaque_piece_percent": 69, "daylight_through_a_10_nm_film_percent": 55, "width_of_hyperbolic_range_eV": 0.0, "absorption_of_a_small_sphere_in_water_um2_per_um3": {"400 to 700 nm": 15, "700 to 1350 nm": 11}, "mean_interband_ε2_from_800_to_2500_nm": 11}, "structure": {"cell": {"a": 6.583, "c": 6.524}, "sites": [["In", "4a", 0, 0, 0], ["Ir", "4a", 0, 0, 0.4911], ["O", "8b", 0, 0.1869, 0.2666], ["O", "8b", 0, 0.1999, 0.7312]], "relaxed_in": "r²SCAN", "starting_structure": "a calculated one from the Alexandria database"}, "ground_state": {"method": "r²SCAN", "program": "dft", "energy_above_hull_meV_per_atom": 65, "magnetic_order": "antiferromagnetic"}, "notes_on_the_results": {"notes": ["In this method it is a semimetal, whose few free carriers depend on how the Fermi level is smeared. Their plasma energy comes out about 0.3 eV (0.4 across c and 0.2 along c), which is too rough to count as a value, and the plasmon gets none either.", "Up to 8 eV, the mean ε₂ of the transitions between bands has local peaks of 13 at 0.7 eV, 14 at 1.2 eV, 7.7 at 2.4 eV and 6.8 at 6.4 eV. It is already over 1 at 0.3 eV, the lowest energy that is looked at, so no onset is given.", "At 633 nm, by axis, ε is 4.7 + 1.5i across c and 10 + 5.7i along c. Depending on the polarisation, it reflects 15% across c and 32% along c, a contrast of 17 points.", "Between 0.5 and 5 eV, a small sphere of it in water absorbs with its most prominent peak at 1.66 eV, where its cross-section for each volume is 23 μm² per μm³ and ε is −1.0 + 4.0i for the polarisation that absorbs most. The sphere's plasmon needs ε₁ near −3.5 and a small ε₂.", "From 6.95 eV to 7.57 eV, ε₁ is negative for one polarisation and positive for another, and that is the widest of several such stretches. But to count as hyperbolic it has to be larger in size than ε₂ in both, and no such range is 0.05 eV wide. Within that stretch it comes nearest at 7.12 eV, where ε is −0.54 + 4.3i across c and 2.0 + 6.6i along c.", "The remaining notes are on the crystal's structure and ground state.", "Another structure of this formula, one from OQMD in space group P2_1/c, lies 40 meV per atom below the crystal.", "Spin–orbit coupling takes the ground state's density of states at the Fermi level from 0.06 to 0.08 per eV per atom.", "By the formula's charges, its Ir has four 5d electrons, and in an octahedron spin–orbit coupling usually leaves such an ion with no moment (J = 0). So the real crystal may well have no moments on Ir, and no order of them. In our tests K₂OsBr₆ and Ba₂YIrO₆ kept their moments even with the coupling, though both are really non-magnetic (Warzanowski et al., doi:10.1103/PhysRevB.108.125120, 2023; and Hammerath et al., arXiv:1707.06027, 2017)."]}, "run_times": {"this_property": ["r²SCAN single point with independent-particle optics (12 atoms, 9×9×9 k-mesh, 111 bands, k·p interpolation between the k-points, spin-polarised): 77 s on 16 vCPUs (AMD EPYC)."]}}